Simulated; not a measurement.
{"formula": "Ti3Sb2(PO4)6", "space_group": "R3", "property": "Bader charges", "method": {"name": "r²SCAN, with Bader's analysis of the density", "program": "our DFT code", "known_error": "In our tests on over 100 crystals, our DFT code's and VASP's mean charges of an element differed by 0.01 e in the median, and by about 0.3 e at most, in perchlorates, where our DFT code's match a calculation with all the electrons."}, "notes": ["Sites are numbered by element in the order of the structure's list, and are given only where an element's atoms differ by 0.05 e or more.", "A Bader charge is not an oxidation state: in a salt it's usually smaller, and in an alloy it also counts how the atoms share the space.", "Our own script averages the atoms' charges, and gives any maximum of the density on a bond between two like atoms of a non-metal or metalloid to those atoms.", "The values leave out spin–orbit coupling.", "The remaining notes are on the crystal's structure and ground state.", "The gap in r²SCAN is typically 20 to 30% too narrow, by our tests."], "caution": "The crystal's structure or ground state is in some doubt; see the notes after the results.", "values": {"mean_charges_e": {"Ti": 2.44, "Sb": 2.1, "P": 3.89, "O": -1.45}, "charges_of_unlike_sites_e": {"Ti1": 2.47, "Ti2": 2.47, "Ti3": 2.38, "O1": -1.35, "O2": -1.45, "O3": -1.49, "O4": -1.48, "O5": -1.45, "O6": -1.49, "O7": -1.42, "O8": -1.49}, "mean_basin_volumes_Å3": {"Ti": 7.1, "Sb": 20.6, "P": 2.8, "O": 15.9}}, "structure": {"cell": {"a": 8.397, "c": 22.856}, "sites": [["Ti", "3a", 0, 0, 0], ["Ti", "3a", 0, 0, 0.2061], ["Ti", "3a", 0, 0, 0.5248], ["Sb", "3a", 0, 0, 0.375], ["Sb", "3a", 0, 0, 0.8193], ["P", "9b", 0.0156, 0.7243, 0.1049], ["P", "9b", 0.0245, 0.3357, 0.2802], ["O", "9b", -0.0131, 0.1787, 0.5645], ["O", "9b", -0.0706, 0.1459, 0.2508], ["O", "9b", 0.0519, 0.833, 0.0491], ["O", "9b", 0.0504, 0.8428, 0.158], ["O", "9b", 0.0718, 0.8494, 0.7714], ["O", "9b", 0.1202, 0.3326, 0.3348], ["O", "9b", 0.1817, 0.4566, 0.621], ["O", "9b", 0.1537, 0.6505, 0.1114]], "relaxed_in": "r²SCAN", "starting_structure": "a calculated one from the Materials Project"}, "ground_state": {"method": "r²SCAN", "program": "our DFT code", "energy_above_hull_meV_per_atom": 70, "magnetic_order": "none"}, "notes_on_the_results": {"notes": ["The remaining notes are on the crystal's structure and ground state.", "The crystal's relaxation moved far from the starting structure."]}, "run_times": {"this_property": ["Our DFT code, r²SCAN single point with Bader charges (35 atoms, 98 k-points): 44 s on 16 vCPUs (Intel Xeon)."]}}